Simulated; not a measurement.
{"formula": "Li4Y3ThS8", "space_group": "R-3m", "property": "optical response and colour of a metal", "method": {"name": "r²SCAN", "program": "dft", "known_error": "In our tests on 21 metals, its reflectance near 633 nm missed the measured one by 4 percentage points in the median, but by 19 to 28 in copper, TiN and AuAl₂, and in an earlier test by 38 in VN."}, "notes": ["The spectrum is that of independent particles, without local fields or spin–orbit coupling. The free electrons' damping isn't calculated, but taken as 0.1 eV. The transitions between bands are smeared by 0.1 eV, and their lifetimes, which would smooth peaks and dips, are left out.", "A reflectance is a flat surface's at normal incidence, and the colour is that of its mirror reflection in daylight. They and ε are means over polarisations. The film is free-standing and has that mean ε, and the sunlight is AM1.5G. The sphere is far smaller than the wavelength, and a value for a range is a mean over photon energy.", "The lowest plasmon is taken as the first energy at which ε₁ rises through zero with an ε₂ under 2, or under 5 if that zero is sharp. The strongest peak of energy loss can lie far higher."], "values": {"unscreened_plasma_energy_of_free_electrons_eV": 2.34, "least_unscreened_plasma_energy_over_polarisations_eV": 2.17, "polarisation_of_plasmon_and_onset": "across c", "lowest_plasmon_eV": 0.95, "interband_onset_eV": 1.37, "width_of_clear_window_above_plasmon_eV": 0.41, "reflectance_percent": {"450 nm": 18, "550 nm": 15, "633 nm": 11, "650 nm": 11}, "permittivity_at_633_nm": {"ε1": 4.0, "ε2": 0.47}, "interband_ε2": {"0.5 eV": 0.17, "0.75 eV": 0.27, "1 eV": 0.16, "1.25 eV": 0.59, "1.5 eV": 1.0, "2 eV": 0.27, "3 eV": 0.06, "5 eV": 5.2}, "colour_CIELAB": {"L*": 45, "a*": -2, "b*": -9, "C*": 9}, "sunlight_absorbed_by_an_opaque_piece_percent": 80, "daylight_through_a_10_nm_film_percent": 94, "width_of_hyperbolic_range_eV": 0.0, "absorption_of_a_small_sphere_in_water_um2_per_um3": {"400 to 700 nm": 0.72, "700 to 1350 nm": 3.5}, "mean_interband_ε2_from_800_to_2500_nm": 0.41}, "structure": {"cell": {"a": 7.849, "c": 18.58}, "sites": [["Li", "3a", 0, 0, 0], ["Li", "9e", 0.5, 0, 0], ["Y", "9d", 0.5, 0, 0.5], ["Th", "3b", 0, 0, 0.5], ["S", "6c", 0, 0, 0.2502], ["S", "18h", 0.1645, 0.8355, 0.0814]], "relaxed_in": "r²SCAN", "starting_structure": "a calculated one from the Alexandria database"}, "ground_state": {"method": "r²SCAN", "program": "dft", "energy_above_hull_meV_per_atom": 36, "magnetic_order": "none"}, "notes_on_the_results": {"notes": ["The free electrons' plasma energy is 2.34 eV (2.4 across c and 2.2 along c). The plasmon is given for light polarised across c, where the crystal conducts best. With the transitions between bands, the lowest plasmon lies at 0.95 eV, where that polarisation's ε₁ rises through zero and ε₂, with the free electrons' part, is 0.90. By axis, the lowest plasmons are: 0.95 eV across c and 0.92 eV along c.", "Up to 8 eV, the mean ε₂ of the transitions between bands has local peaks of 1.3 at 1.6 eV, 7.0 at 4.0 eV and 8.9 at 6.9 eV. For light polarised across c, the ε₂ of the transitions between bands first reaches 1 at 1.37 eV. It stays under 1 from the plasmon up to 1.37 eV, which is a clear window of 0.41 eV.", "At 633 nm, depending on the polarisation, it reflects 10% across c and 13% along c, a contrast of 3 points.", "Between 0.5 and 5 eV, a small sphere of it in water absorbs with its most prominent peak at 0.76 eV, where its cross-section for each volume is 47 μm² per μm³ and ε is −3.7 + 1.7i for the polarisation that absorbs most. The sphere's plasmon needs ε₁ near −3.5 and a small ε₂.", "From 7.39 eV to 7.97 eV, ε₁ is negative for one polarisation and positive for another. But to count as hyperbolic it has to be larger in size than ε₂ in both, and no such range is 0.05 eV wide. Within that stretch it comes nearest at 7.78 eV, where ε is −0.65 + 7.0i across c and 0.78 + 8.6i along c.", "The remaining notes are on the crystal's structure and ground state.", "The ground state's Fermi level lies about 0.5 eV above a gap of about 2.4 eV, with 1 electron between them for every 16 atoms."]}, "run_times": {"this_property": ["r²SCAN single point with independent-particle optics (16 atoms, 6×6×6 k-mesh, 177 bands, k·p interpolation between the k-points): 2.9 min on 4 vCPUs (Intel Xeon)."]}}